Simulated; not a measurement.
{"formula": "CaZnAsCl", "space_group": "R-3m", "property": "one free layer's structure and bands, and the energy to peel it off the crystal", "method": {"name": "r²SCAN+rVV10, with HSE06 for the gap that is marked so", "program": "dft", "known_error": "In our tests its exfoliation energies lay within the wide scatter of measurements for three crystals and 35% under the one measurement for a fourth, the gaps of 11 monolayers were on average a fifth narrower than tunnelling spectra give on a substrate (which itself narrows them), and the ionisation energies of three dichalcogenides were within 0.15 eV of the usual values on a substrate, so that with the narrow gaps their affinities came out 0.4 to 0.6 eV too large, while wide-gap BN's ionisation energy was 1.5 eV too small. Those tests were all without HSE06."}, "notes": ["The layer's values leave out spin–orbit coupling.", "The shortest contact between the crystal's layers is Cl–Cl.", "The layer was relaxed with about 14 Å of vacuum between its images, keeping its symmetry, and wasn't tested for distortions or unstable vibrations. Its cell is converged to about 0.3% by its stress, with any steps made between relaxations in fixed cells.", "The space group and the ground state are the bulk crystal's, as are the sizes of the errors in the later notes, though their warnings about the method hold for the layer too.", "The remaining notes are on the crystal's structure and ground state.", "The gap in r²SCAN+rVV10 is typically 20 to 30% too narrow, by our tests."], "caution": "Some of these results are doubtful; see the notes after them.", "structure": {"free_layer": {"layer_group_in_its_standard_setting": "p-3m1", "cell": {"a": 4.112, "b": 4.112, "gamma": 120.0}, "columns": ["element", "x", "y", "height_Å"], "atoms": [["Ca", 0.0, 0.0, -3.511], ["Ca", 0.0, 0.0, 3.511], ["Zn", 0.3333, 0.6667, -0.901], ["Zn", 0.6667, 0.3333, 0.901], ["As", 0.6667, 0.3333, -1.683], ["As", 0.3333, 0.6667, 1.683], ["Cl", 0.3333, 0.6667, -4.886], ["Cl", 0.6667, 0.3333, 4.886]], "relaxed_in": "r²SCAN+rVV10"}, "bulk_crystal": {"cell": {"a": 4.122, "c": 37.528}, "sites": [["Ca", "6c", 0, 0, 0.0934], ["Zn", "6c", 0, 0, 0.3093], ["As", "6c", 0, 0, 0.3781], ["Cl", "6c", 0, 0, 0.2038]], "relaxed_in": "r²SCAN+rVV10", "starting_structure": "a calculated one from the Alexandria database"}}, "values": {"exfoliation_energy_meV_per_Å2": 13.0, "exfoliation_energy_meV_per_atom": 24, "layer_band_gap_eV": 1.37, "layer_gap_is_direct": true, "layer_valence_top_at": "Γ", "layer_conduction_bottom_at": "Γ", "layer_band_gap_hse06_eV": 1.83, "layer_ionisation_energy_eV": 5.06, "layer_electron_affinity_eV": 3.69, "layer_magnetic_order": "none", "layer_thickness_between_outermost_nuclei_Å": 9.77, "layer_strain_when_freed_percent": -0.3, "layer_spacing_in_the_crystal_Å": 12.51, "shortest_contact_between_layers_Å": 3.67}, "ground_state": {"method": "r²SCAN+rVV10", "program": "dft", "energy_above_hull_meV_per_atom": 17, "magnetic_order": "none"}, "notes_on_the_results": {"notes": ["Where the edges lie is less sure than the gap, since other valleys may come close.", "In HSE06, by the DFT code, at the same positions and without spin–orbit coupling, the layer's gap is 1.83 eV, direct or nearly so. The crystal's gap in HSE06 is 1.78 eV."]}, "run_times": {"this_property": ["r²SCAN+rVV10 single point, 7 runs (8 atoms): from 7 s (36 k-points, cell with vacuum) to 23 s (108 k-points) on 4 vCPUs (Intel Xeon), summing to 79 s.", "r²SCAN+rVV10 relaxation in a fixed cell, 3 runs (8 atoms, 36 k-points, cell with vacuum): from 15 s (4 steps) to 18 s (5 steps) on 4 vCPUs (Intel Xeon), summing to 49 s.", "r²SCAN+rVV10 single point with band energies, 2 runs (8 atoms, 36 k-points, cell with vacuum): 7 s (bands at 8 k-points) and 16 s (bands at 32 k-points) on 4 vCPUs (Intel Xeon).", "HSE06 single point with band energies, 2 runs (8 atoms, bands at 1 k-point): 31 s (100 k-points) and 48 s (98 k-points, cell with vacuum) on 16 vCPUs (Intel Xeon).", "Together these used 31 vCPU-minutes."]}}